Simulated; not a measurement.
{"formula": "AgHgPO4", "space_group": "Fdd2", "property": "electric field gradients and quadrupole couplings", "method": {"name": "r²SCAN", "program": "dft", "known_error": "These runs use's own PAW data, which differ from the ground state's."}, "notes": ["The gradients are for atoms at rest. Vzz is the tensor's principal value of largest size. A coupling is the size of eQVzz/h, for the isotope's tabulated quadrupole moment Q (Stone, IAEA, INDC(NDS)-0833, 2021). A site's number counts its element's sites in the structure's order.", "Spin–orbit coupling is left out, which can move the gradients at and beside Hg. In our tests it moved some heavy elements' by next to nothing, and Bi's in Bi₂Se₃ by over half.", "We haven't compared a gradient at Hg with measurement, so the known error doesn't cover it.", "The remaining notes are on the crystal's structure and ground state.", "r²SCAN puts Cu's and Ag's filled d levels too high, so such a compound's gap is typically 0.8 to 1.5 eV too narrow, and can close."], "caution": "Some of these results are doubtful; see the notes after them.", "values": {"sites": {"Ag": {"Vzz_1e21_V_per_m2": -14.5, "asymmetry": 0.19}, "Hg": {"Vzz_1e21_V_per_m2": -35.2, "asymmetry": 0.44, "Vzz_axis": "towards a neighbouring O", "isotope": "201Hg", "quadrupole_coupling_size_MHz": 329, "highest_NQR_line_MHz": 170}, "P": {"Vzz_1e21_V_per_m2": -1.91, "asymmetry": 0.85}, "O1": {"Vzz_1e21_V_per_m2": 8.42, "asymmetry": 0.56, "isotope": "17O", "quadrupole_coupling_size_MHz": 5.21, "highest_NQR_line_MHz": 1.48}, "O2": {"Vzz_1e21_V_per_m2": 9.84, "asymmetry": 0.82, "isotope": "17O", "quadrupole_coupling_size_MHz": 6.09, "highest_NQR_line_MHz": 1.66}}}, "structure": {"cell": {"a": 5.869, "b": 11.789, "c": 11.086}, "sites": [["Ag", "8a", 0, 0, 0], ["Hg", "8a", 0, 0, 0.3898], ["P", "8a", 0, 0, 0.6979], ["O", "16b", 0.088, 0.1805, 0.0271], ["O", "16b", 0.1167, 0.3298, 0.86]], "relaxed_in": "r²SCAN", "starting_structure": "a calculated one, made by putting other elements into a structure from the Materials Project or the Crystallography Open Database and relaxing it with the learned potential PET-OMat"}, "ground_state": {"method": "r²SCAN", "program": "dft", "energy_above_hull_meV_per_atom": 9, "magnetic_order": "none"}, "notes_on_the_results": {"notes": ["Where the asymmetry is near 1, Vzz's sign and axis say little."]}, "run_times": {"this_property": ["r²SCAN single point with electric field gradients (14 atoms, 240 k-points): 31 s on 4 vCPUs (Intel Xeon)."]}}